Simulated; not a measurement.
{"material": "amorphous Nb₀.₈Hf₀.₂O₂.₄ on Ge", "family": "amorphous insulators on silicon, germanium and other cubic channels", "design": {"channel": "Ge", "host": "Nb", "guest": "Hf", "share": 0.2, "nitrogen": 0}, "what": "one periodic stack of amorphous Nb₀.₈Hf₀.₂O₂.₄ and Ge(001), with two interfaces", "formula": "Hf7Nb28Ge88O100", "method": "A stack is periodic, with two abrupt interfaces on Ge(001), and has no native oxide, interlayer, hydrogen or fixed charge. The insulator has just enough extra anions to take the electrons of the faces' cut bonds. The insulator was melted and quenched between the faces by the learned potential PET-MAD, with every mass set to 25 u, under restraints that keep the channel whole, its back bonds free of anions, the anions apart and the film unpolarised. Then r²SCAN relaxed it for up to about eight steps at one k-point, with the channel's inner planes held, and lined up the two sides by the potentials at their atoms. The insulator's edges are medians over 6 cells of the glass alone, which PET-MAD quenched and r²SCAN relaxed. They are from PBE0 with 1/ε∞ of exact exchange, in one snapshot of PET-MAD's zero-point and 300 K vibrations. The channel's edges are HSE06's at r²SCAN's lattice, with the valence edge raised as spin–orbit coupling raises r²SCAN's. The code is our DFT code, but for the channel's lattice and spin–orbit shift and the glass's ε∞, which are VASP's.", "check_against_measurements": {"summary": "This method failed its check, against internal photoemission from one group on 12 channels and photoemission from seven groups on silicon. Between channels, a change in the insulator's conduction edge over the channel's valence edge was 0.68 eV off (root mean square), where 0.5 was allowed and predicting no change gives 0.70. A change of insulator was 0.69 eV off for electrons, against 0.64, and 0.87 for holes, against 0.92. Without silica, both were about twice as far off as predicting no change. Against internal photoemission, the conduction edges of insulators other than silica lay 0.5 eV too low on silicon, on average, and 0.5 eV too high on germanium. Barriers for holes were 0.7 eV too high on average, and Al₂O₃'s and HfO₂'s on silicon 0.9 to 2.3 eV too high. Nine of the alloy channels weren't compared, SiGe among them. The channel's gap, which the barrier for electrons subtracts, is unchecked, as are the density, the permittivity and the bonds.", "properties": {}}, "caveats": ["The potential feels no long-range field, and it sets where the ions near the interface end up, and so the interface's dipole. Melting eight pairs again in r²SCAN moved their mean barriers by up to 0.7 eV, and the standard errors leave that out.", "A stack has a gap if r²SCAN gives it over 0.3 eV at its one k-point. The others are averaged in, and the mean is unsound if they are the majority.", "By our own rule, a cell is partly crystallised if its cations' strongest Bragg peak is over half a perfect crystal's. Glassy ones have 0.15 to 0.4 of it, and some lie between.", "The hybrid's gaps of these glasses can miss those of real films by about 2 eV either way. Silica's is 9.9 eV against a measured 8.9 (Afanas'ev and Stesmans, 2000)."], "this_stack": {"electron_barrier_ev": 0.683, "hole_barrier_ev": 3.837, "r2scan_gap_at_one_k_point_ev": 0.774}, "mean_of_all_stacks": {"electron_barrier_ev": 1.115, "hole_barrier_ev": 3.405, "percent_with_a_gap": 90.0}, "partly_crystallised": false, "strongest_bragg_peak_of_the_cations": 0.216, "mean_atom_of_the_channel_faces": {"bonds_to_insulator_anions": 2.125, "bonds_to_insulator_cations": 0.0, "bonds_along_the_face": 0.0, "share_with_under_four_bonds": 0.0}, "largest_force_left_ev_angstrom": 0.205, "quench_ps": 14.1, "structure_from_learned_potential": {"lattice_angstrom": [[11.361, 0.0, 0.0], [0.0, 11.361, 0.0], [0.0, 0.0, 37.324]], "sites_fractional": [["Ge", 0.9776, 0.978, 0.3766], ["Ge", 0.3486, 0.2596, 0.3992], ["Ge", 0.0403, 0.5089, 0.3778], ["Ge", 0.2273, 0.7322, 0.3813], ["Ge", 0.5345, 0.0154, 0.3766], ["Ge", 0.7354, 0.2274, 0.3838], ["Ge", 0.4856, 0.4861, 0.3764], ["Ge", 0.7893, 0.7586, 0.3837], ["Ge", 0.1545, 0.3532, 0.3465], ["Ge", 0.3825, 0.1315, 0.3452], ["Ge", 0.1241, 0.8715, 0.342], ["Ge", 0.3752, 0.6325, 0.3424], ["Ge", 0.6265, 0.3666, 0.3427], ["Ge", 0.8776, 0.1303, 0.3421], ["Ge", 0.6395, 0.864, 0.3439], ["Ge", 0.8884, 0.617, 0.3431], ["Ge", 0.0065, 0.259, 0.3059], ["Ge", 0.2514, 0.0035, 0.307], ["Ge", 1.0, 0.749, 0.3037], ["Ge", 0.2492, 0.4984, 0.3057], ["Ge", 0.5002, 0.2503, 0.3039], ["Ge", 0.752, 0.0008, 0.3051], ["Ge", 0.504, 0.7528, 0.3053], ["Ge", 0.7511, 0.4993, 0.3062], ["Ge", 0.125, 0.125, 0.2663], ["Ge", 0.375, 0.375, 0.2663], ["Ge", 0.125, 0.625, 0.2663], ["Ge", 0.375, 0.875, 0.2663], ["Ge", 0.625, 0.125, 0.2663], ["Ge", 0.875, 0.375, 0.2663], ["Ge", 0.625, 0.625, 0.2663], ["Ge", 0.875, 0.875, 0.2663], ["Ge", 0.0, 0.0, 0.2283], ["Ge", 0.25, 0.25, 0.2283], ["Ge", 0.0, 0.5, 0.2283], ["Ge", 0.25, 0.75, 0.2283], ["Ge", 0.5, 0.0, 0.2283], ["Ge", 0.75, 0.25, 0.2283], ["Ge", 0.5, 0.5, 0.2283], ["Ge", 0.75, 0.75, 0.2283], ["Ge", 0.125, 0.375, 0.1902], ["Ge", 0.375, 0.125, 0.1902], ["Ge", 0.125, 0.875, 0.1902], ["Ge", 0.375, 0.625, 0.1902], ["Ge", 0.625, 0.375, 0.1902], ["Ge", 0.875, 0.125, 0.1902], ["Ge", 0.625, 0.875, 0.1902], ["Ge", 0.875, 0.625, 0.1902], ["Ge", 0.0, 0.25, 0.1522], ["Ge", 0.25, 0.0, 0.1522], ["Ge", 0.0, 0.75, 0.1522], ["Ge", 0.25, 0.5, 0.1522], ["Ge", 0.5, 0.25, 0.1522], ["Ge", 0.75, 0.0, 0.1522], ["Ge", 0.5, 0.75, 0.1522], ["Ge", 0.75, 0.5, 0.1522], ["Ge", 0.125, 0.125, 0.1141], ["Ge", 0.375, 0.375, 0.1141], ["Ge", 0.125, 0.625, 0.1141], ["Ge", 0.375, 0.875, 0.1141], ["Ge", 0.625, 0.125, 0.1141], ["Ge", 0.875, 0.375, 0.1141], ["Ge", 0.625, 0.625, 0.1141], ["Ge", 0.875, 0.875, 0.1141], ["Ge", 0.9895, 0.0101, 0.077], ["Ge", 0.252, 0.247, 0.0749], ["Ge", 0.0018, 0.4968, 0.0737], ["Ge", 0.2471, 0.753, 0.0753], ["Ge", 0.498, 0.0011, 0.0747], ["Ge", 0.7541, 0.241, 0.0762], ["Ge", 0.4955, 0.5058, 0.076], ["Ge", 0.7537, 0.7456, 0.0776], ["Ge", 0.1363, 0.3763, 0.0346], ["Ge", 0.3715, 0.1227, 0.0346], ["Ge", 0.1127, 0.8809, 0.0424], ["Ge", 0.3819, 0.6427, 0.0359], ["Ge", 0.6173, 0.364, 0.0435], ["Ge", 0.8917, 0.1439, 0.0343], ["Ge", 0.6378, 0.879, 0.0413], ["Ge", 0.8764, 0.6257, 0.0373], ["Ge", 0.093, 0.2418, 0.9827], ["Ge", 0.2294, 0.9949, 0.0007], ["Ge", 0.969, 0.7864, 0.0027], ["Ge", 0.2749, 0.5023, 0.9987], ["Ge", 0.4742, 0.2824, 0.0005], ["Ge", 0.7653, 0.9944, 0.0025], ["Ge", 0.5511, 0.7348, 0.9999], ["Ge", 0.7317, 0.4979, 0.0077], ["O", 0.765, 0.4378, 0.9644], ["Nb", 0.4188, 0.1235, 0.6081], ["O", 0.3557, 0.902, 0.8636], ["O", 0.5861, 0.65, 0.4989], ["O", 0.2633, 0.9203, 0.7773], ["O", 0.4628, 0.9557, 0.4147], ["Hf", 0.2356, 0.9787, 0.8279], ["Nb", 0.2836, 0.6184, 0.5895], ["O", 0.7959, 0.0236, 0.6179], ["O", 0.6091, 0.5909, 0.0028], ["O", 0.7388, 0.9542, 0.7491], ["O", 0.1487, 0.0423, 0.4821], ["O", 0.5263, 0.7329, 0.4357], ["O", 0.7573, 0.692, 0.4273], ["Nb", 0.8203, 0.0732, 0.7749], ["O", 0.9777, 0.0806, 0.767], ["Nb", 0.4541, 0.1074, 0.5091], ["O", 0.2898, 0.578, 0.8464], ["O", 0.3766, 0.2659, 0.8881], ["O", 0.6068, 0.2591, 0.8233], ["O", 0.3646, 0.2722, 0.6326], ["Nb", 0.9946, 0.3332, 0.8553], ["Nb", 0.427, 0.5839, 0.5062], ["O", 0.3858, 0.0983, 0.8236], ["O", 0.5132, 0.7161, 0.8804], ["O", 0.6651, 0.0232, 0.9679], ["O", 0.9495, 0.4521, 0.6774], ["O", 0.0005, 0.3033, 0.8038], ["O", 0.5782, 0.5026, 0.4162], ["O", 0.5839, 0.2022, 0.4924], ["O", 0.4506, 0.7266, 0.8113], ["O", 0.7521, 0.7055, 0.8892], ["O", 0.0169, 0.49, 0.847], ["O", 0.3111, 0.7517, 0.6164], ["Nb", 0.1034, 0.6415, 0.8366], ["O", 0.1016, 0.2778, 0.6416], ["Hf", 0.5623, 0.6344, 0.7776], ["O", 0.9493, 0.7092, 0.8304], ["O", 0.3637, 0.09, 0.9362], ["O", 0.1765, 0.2964, 0.9446], ["Nb", 0.6414, 0.6084, 0.4521], ["O", 0.2337, 0.2293, 0.4288], ["Nb", 0.4108, 0.8416, 0.4477], ["O", 0.5403, 0.2369, 0.9612], ["O", 0.6501, 0.1014, 0.3955], ["O", 0.2678, 0.4833, 0.6142], ["O", 0.3825, 0.9922, 0.6309], ["O", 0.4795, 0.0004, 0.7385], ["Nb", 0.3677, 0.8173, 0.6639], ["O", 0.3505, 0.6875, 0.6864], ["O", 0.044, 0.0525, 0.4125], ["O", 0.2313, 0.1354, 0.737], ["O", 0.649, 0.4816, 0.779], ["O", 0.5662, 0.136, 0.8793], ["Nb", 0.6033, 0.9095, 0.7199], ["O", 0.0592, 0.9663, 0.8427], ["O", 0.6905, 0.7002, 0.8118], ["Nb", 0.3159, 0.9422, 0.9173], ["Nb", 0.8347, 0.3194, 0.9365], ["Nb", 0.6196, 0.8027, 0.9078], ["O", 0.884, 0.8734, 0.3982], ["O", 0.2152, 0.3534, 0.7722], ["Hf", 0.7325, 0.3547, 0.8049], ["O", 0.2254, 0.0656, 0.8836], ["O", 0.4291, 0.9532, 0.486], ["Nb", 0.295, 0.4697, 0.7982], ["Nb", 0.7983, 0.6495, 0.844], ["O", 0.4053, 0.5414, 0.7707], ["Nb", 0.1272, 0.4811, 0.5289], ["Nb", 0.7212, 0.1115, 0.6471], ["O", 0.2217, 0.5752, 0.9596], ["O", 0.4112, 0.5962, 0.5581], ["O", 0.6778, 0.0168, 0.6863], ["Hf", 0.5526, 0.0911, 0.9327], ["O", 0.2677, 0.4909, 0.5058], ["O", 0.6736, 0.9465, 0.8921], ["O", 0.1469, 0.6189, 0.5594], ["Nb", 0.9773, 0.3047, 0.6779], ["Nb", 0.1027, 0.2222, 0.7712], ["Nb", 0.4585, 0.221, 0.8444], ["O", 0.7388, 0.2027, 0.9181], ["Nb", 0.3084, 0.9986, 0.737], ["O", 0.9618, 0.4585, 0.4162], ["O", 0.7321, 0.4694, 0.4696], ["O", 0.3523, 0.4136, 0.3899], ["O", 0.2733, 0.8043, 0.4217], ["O", 0.9962, 0.4661, 0.4988], ["O", 0.1268, 0.8916, 0.9147], ["O", 0.1262, 0.0896, 0.9775], ["O", 0.4679, 0.0875, 0.5595], ["O", 0.2559, 0.166, 0.5857], ["O", 0.9183, 0.392, 0.9018], ["O", 0.3908, 0.3612, 0.8234], ["Hf", 0.8954, 0.3907, 0.4578], ["O", 0.0981, 0.6426, 0.8919], ["O", 0.6061, 0.7563, 0.9555], ["O", 0.8326, 0.2282, 0.6645], ["O", 0.1509, 0.5727, 0.7943], ["O", 0.0291, 0.2649, 0.7239], ["O", 0.8625, 0.8836, 0.9845], ["O", 0.4899, 0.4576, 0.4792], ["O", 0.4819, 0.9162, 0.9233], ["O", 0.0355, 0.7325, 0.9639], ["O", 0.2714, 0.9173, 0.695], ["O", 0.3081, 0.7532, 0.9114], ["O", 0.7798, 0.0315, 0.8212], ["O", 0.0413, 0.1838, 0.8906], ["O", 0.7533, 0.2914, 0.4284], ["Nb", 0.2202, 0.2337, 0.9003], ["O", 0.1691, 0.1309, 0.8064], ["Nb", 0.1065, 0.1422, 0.4502], ["O", 0.5958, 0.7553, 0.7403], ["O", 0.8355, 0.2533, 0.8487], ["O", 0.1678, 0.3349, 0.8645], ["O", 0.1262, 0.6254, 0.3973], ["O", 0.5766, 0.1584, 0.6242], ["Nb", 0.3677, 0.729, 0.8531], ["Hf", 0.7467, 0.1037, 0.8692], ["Hf", 0.5915, 0.3288, 0.4566], ["O", 0.9464, 0.2483, 0.9655], ["O", 0.8803, 0.0148, 0.8939], ["O", 0.3602, 0.7098, 0.485], ["O", 0.7718, 0.2281, 0.7683], ["O", 0.3759, 0.3928, 0.9843], ["O", 0.5243, 0.8505, 0.6769], ["O", 0.3357, 0.1975, 0.5026], ["Nb", 0.2219, 0.3027, 0.6091], ["O", 0.7818, 0.4896, 0.8397], ["O", 0.4818, 0.2554, 0.4239], ["O", 0.1404, 0.3669, 0.5631], ["Nb", 0.0392, 0.0097, 0.8887], ["Nb", 0.1626, 0.7041, 0.9318], ["O", 0.2759, 0.8916, 0.9677], ["O", 0.9815, 0.2428, 0.4664], ["O", 0.2004, 0.7827, 0.835]]}, "structure_after_r2scan": {"lattice_angstrom": [[11.361, 0.0, 0.0], [0.0, 11.361, 0.0], [0.0, 0.0, 37.324]], "sites_fractional": [["Ge", 0.981, 0.9749, 0.3753], ["Ge", 0.3521, 0.2519, 0.3978], ["Ge", 0.0419, 0.5054, 0.3757], ["Ge", 0.2268, 0.728, 0.3791], ["Ge", 0.538, 0.0101, 0.3756], ["Ge", 0.7347, 0.2228, 0.3818], ["Ge", 0.4826, 0.4803, 0.3752], ["Ge", 0.7929, 0.7568, 0.3804], ["Ge", 0.1541, 0.3471, 0.3458], ["Ge", 0.3877, 0.1259, 0.3447], ["Ge", 0.1257, 0.8694, 0.3408], ["Ge", 0.3753, 0.6289, 0.3418], ["Ge", 0.6277, 0.365, 0.3424], ["Ge", 0.8812, 0.1292, 0.3419], ["Ge", 0.6398, 0.8597, 0.3429], ["Ge", 0.8908, 0.614, 0.3417], ["Ge", 0.0065, 0.2589, 0.3046], ["Ge", 0.2523, 0.003, 0.3061], ["Ge", 0.0, 0.7485, 0.3026], ["Ge", 0.2468, 0.4952, 0.3051], ["Ge", 0.5004, 0.2496, 0.3034], ["Ge", 0.7523, 0.0004, 0.3048], ["Ge", 0.5027, 0.7509, 0.3043], ["Ge", 0.7506, 0.4988, 0.3051], ["Ge", 0.125, 0.125, 0.2663], ["Ge", 0.375, 0.375, 0.2663], ["Ge", 0.125, 0.625, 0.2663], ["Ge", 0.375, 0.875, 0.2663], ["Ge", 0.625, 0.125, 0.2663], ["Ge", 0.875, 0.375, 0.2663], ["Ge", 0.625, 0.625, 0.2663], ["Ge", 0.875, 0.875, 0.2663], ["Ge", 0.0, 0.0, 0.2283], ["Ge", 0.25, 0.25, 0.2283], ["Ge", 0.0, 0.5, 0.2283], ["Ge", 0.25, 0.75, 0.2283], ["Ge", 0.5, 0.0, 0.2283], ["Ge", 0.75, 0.25, 0.2283], ["Ge", 0.5, 0.5, 0.2283], ["Ge", 0.75, 0.75, 0.2283], ["Ge", 0.125, 0.375, 0.1902], ["Ge", 0.375, 0.125, 0.1902], ["Ge", 0.125, 0.875, 0.1902], ["Ge", 0.375, 0.625, 0.1902], ["Ge", 0.625, 0.375, 0.1902], ["Ge", 0.875, 0.125, 0.1902], ["Ge", 0.625, 0.875, 0.1902], ["Ge", 0.875, 0.625, 0.1902], ["Ge", 0.0, 0.25, 0.1522], ["Ge", 0.25, 0.0, 0.1522], ["Ge", 0.0, 0.75, 0.1522], ["Ge", 0.25, 0.5, 0.1522], ["Ge", 0.5, 0.25, 0.1522], ["Ge", 0.75, 0.0, 0.1522], ["Ge", 0.5, 0.75, 0.1522], ["Ge", 0.75, 0.5, 0.1522], ["Ge", 0.125, 0.125, 0.1141], ["Ge", 0.375, 0.375, 0.1141], ["Ge", 0.125, 0.625, 0.1141], ["Ge", 0.375, 0.875, 0.1141], ["Ge", 0.625, 0.125, 0.1141], ["Ge", 0.875, 0.375, 0.1141], ["Ge", 0.625, 0.625, 0.1141], ["Ge", 0.875, 0.875, 0.1141], ["Ge", 0.991, 0.0092, 0.0769], ["Ge", 0.2506, 0.2486, 0.0742], ["Ge", 0.0015, 0.4978, 0.074], ["Ge", 0.2486, 0.7514, 0.0757], ["Ge", 0.4978, 0.0016, 0.0749], ["Ge", 0.7551, 0.2416, 0.076], ["Ge", 0.4953, 0.5067, 0.0766], ["Ge", 0.7531, 0.7468, 0.0777], ["Ge", 0.1349, 0.3808, 0.0334], ["Ge", 0.3738, 0.1249, 0.0335], ["Ge", 0.1148, 0.8788, 0.0422], ["Ge", 0.383, 0.6427, 0.0355], ["Ge", 0.6162, 0.366, 0.0438], ["Ge", 0.8962, 0.1453, 0.0338], ["Ge", 0.6383, 0.881, 0.0411], ["Ge", 0.8767, 0.6278, 0.0372], ["Ge", 0.0698, 0.2347, 0.9867], ["Ge", 0.2279, 0.9973, 0.0011], ["Ge", 0.9697, 0.7883, 0.0026], ["Ge", 0.2777, 0.5041, 0.9981], ["Ge", 0.4751, 0.2874, 0.9998], ["Ge", 0.7688, 0.9956, 0.0033], ["Ge", 0.5534, 0.7347, 0.0009], ["Ge", 0.7284, 0.5032, 0.0095], ["O", 0.7737, 0.4352, 0.9683], ["Nb", 0.4282, 0.1092, 0.606], ["O", 0.3445, 0.9253, 0.8629], ["O", 0.5839, 0.64, 0.4954], ["O", 0.2742, 0.9392, 0.7721], ["O", 0.4647, 0.954, 0.414], ["Hf", 0.2388, 0.9921, 0.8219], ["Nb", 0.2814, 0.6067, 0.5875], ["O", 0.8048, 0.0154, 0.6044], ["O", 0.6088, 0.5907, 0.996], ["O", 0.7177, 0.0133, 0.7402], ["O", 0.1472, 0.0468, 0.4838], ["O", 0.5316, 0.7321, 0.4325], ["O", 0.7611, 0.687, 0.4237], ["Nb", 0.8076, 0.1121, 0.7711], ["O", 0.9653, 0.1149, 0.7649], ["Nb", 0.4663, 0.0942, 0.5075], ["O", 0.3122, 0.6014, 0.8458], ["O", 0.3563, 0.2809, 0.8886], ["O", 0.5885, 0.2777, 0.8232], ["O", 0.3749, 0.2599, 0.6273], ["Nb", 0.9773, 0.3634, 0.8527], ["Nb", 0.4274, 0.573, 0.5039], ["O", 0.3798, 0.1131, 0.823], ["O", 0.5224, 0.7335, 0.8803], ["O", 0.6695, 0.027, 0.9681], ["O", 0.9316, 0.4215, 0.6638], ["O", 0.0136, 0.3275, 0.8041], ["O", 0.5675, 0.5002, 0.4169], ["O", 0.5933, 0.1892, 0.49], ["O", 0.4608, 0.7641, 0.8128], ["O", 0.7585, 0.7244, 0.89], ["O", 0.9511, 0.5266, 0.8449], ["O", 0.3022, 0.7361, 0.6166], ["Nb", 0.0966, 0.6704, 0.8393], ["O", 0.1097, 0.2554, 0.6385], ["Hf", 0.5686, 0.6659, 0.7801], ["O", 0.9512, 0.7406, 0.8332], ["O", 0.3752, 0.0944, 0.9402], ["O", 0.1585, 0.3001, 0.9468], ["Nb", 0.645, 0.6061, 0.4487], ["O", 0.2395, 0.218, 0.4281], ["Nb", 0.4124, 0.8356, 0.4454], ["O", 0.5504, 0.2453, 0.9615], ["O", 0.6551, 0.0944, 0.3939], ["O", 0.2729, 0.467, 0.6103], ["O", 0.3776, 0.9809, 0.6276], ["O", 0.4776, 0.022, 0.7258], ["Nb", 0.3425, 0.8139, 0.6637], ["O", 0.3075, 0.6935, 0.6891], ["O", 0.0517, 0.0352, 0.4129], ["O", 0.2323, 0.1546, 0.7327], ["O", 0.6404, 0.5078, 0.7784], ["O", 0.5553, 0.1461, 0.878], ["Nb", 0.6042, 0.9169, 0.7134], ["O", 0.068, 0.9831, 0.8398], ["O", 0.7073, 0.7114, 0.8127], ["Nb", 0.315, 0.9616, 0.9175], ["Nb", 0.8274, 0.3227, 0.9364], ["Nb", 0.6236, 0.8204, 0.9093], ["O", 0.8817, 0.8737, 0.3957], ["O", 0.2179, 0.3753, 0.7694], ["Hf", 0.7091, 0.3824, 0.8072], ["O", 0.2166, 0.093, 0.8899], ["O", 0.4338, 0.9416, 0.4852], ["Nb", 0.2957, 0.4906, 0.7994], ["Nb", 0.8037, 0.65, 0.8476], ["O", 0.4054, 0.5724, 0.7746], ["Nb", 0.1234, 0.4704, 0.5269], ["Nb", 0.7373, 0.0724, 0.6412], ["O", 0.2325, 0.5889, 0.9587], ["O", 0.4081, 0.5943, 0.5554], ["O", 0.7043, 0.9444, 0.6733], ["Hf", 0.5617, 0.0994, 0.9327], ["O", 0.2605, 0.486, 0.5033], ["O", 0.68, 0.9677, 0.894], ["O", 0.1423, 0.6042, 0.5592], ["Nb", 0.9805, 0.2828, 0.6727], ["Nb", 0.1077, 0.2471, 0.7679], ["Nb", 0.446, 0.2338, 0.8467], ["O", 0.7272, 0.2128, 0.9151], ["Nb", 0.3089, 0.0176, 0.7302], ["O", 0.9608, 0.4587, 0.4144], ["O", 0.7311, 0.466, 0.4671], ["O", 0.3515, 0.4069, 0.3892], ["O", 0.2753, 0.801, 0.4191], ["O", 0.992, 0.4579, 0.4975], ["O", 0.1255, 0.902, 0.9109], ["O", 0.1239, 0.0905, 0.9784], ["O", 0.4825, 0.077, 0.5583], ["O", 0.2633, 0.1503, 0.5819], ["O", 0.9098, 0.4025, 0.9032], ["O", 0.377, 0.3757, 0.8248], ["Hf", 0.8947, 0.3863, 0.455], ["O", 0.106, 0.6504, 0.8914], ["O", 0.6026, 0.7709, 0.956], ["O", 0.8483, 0.1794, 0.6636], ["O", 0.1405, 0.5714, 0.8021], ["O", 0.0339, 0.2831, 0.7203], ["O", 0.8643, 0.8852, 0.984], ["O", 0.4858, 0.4363, 0.4823], ["O", 0.4839, 0.9279, 0.9201], ["O", 0.0423, 0.7411, 0.9632], ["O", 0.2537, 0.9324, 0.691], ["O", 0.3128, 0.7691, 0.9095], ["O", 0.7637, 0.0597, 0.8164], ["O", 0.0404, 0.2077, 0.8809], ["O", 0.7532, 0.2882, 0.4262], ["Nb", 0.1948, 0.2701, 0.8998], ["O", 0.1702, 0.1453, 0.801], ["Nb", 0.1084, 0.1357, 0.4487], ["O", 0.6085, 0.7794, 0.741], ["O", 0.8282, 0.2783, 0.8464], ["O", 0.1422, 0.3933, 0.8695], ["O", 0.126, 0.6224, 0.3956], ["O", 0.5861, 0.1279, 0.6265], ["Nb", 0.3754, 0.7506, 0.8545], ["Hf", 0.7408, 0.1177, 0.8665], ["Hf", 0.5933, 0.3216, 0.4558], ["O", 0.9384, 0.2324, 0.9595], ["O", 0.8852, 0.0415, 0.8879], ["O", 0.3627, 0.6949, 0.4801], ["O", 0.7667, 0.2689, 0.7686], ["O", 0.3782, 0.3969, 0.9822], ["O", 0.4974, 0.8407, 0.6784], ["O", 0.3486, 0.1855, 0.502], ["Nb", 0.2268, 0.2859, 0.6047], ["O", 0.7283, 0.5046, 0.8471], ["O", 0.4868, 0.2507, 0.4222], ["O", 0.1437, 0.3526, 0.5606], ["Nb", 0.0455, 0.0263, 0.8855], ["Nb", 0.1712, 0.7173, 0.9324], ["O", 0.2691, 0.896, 0.9655], ["O", 0.9822, 0.2391, 0.4614], ["O", 0.2019, 0.7966, 0.8312]]}, "definitions": "The barrier for holes is the channel's valence edge less the insulator's, and that for electrons is the insulator's conduction edge less the channel's. By our own rule, the glass's valence edge passes over one filled level for every 20 anions, which in oxides usually puts it 0.2 to 0.7 eV under the highest, and with nitrogen can put it further. Its conduction edge passes over up to as many empty levels that are spread over fewer than ten atoms.", "run_times": ["r²SCAN and HSE06 on the channel's crystal in our DFT code (8 atoms): 44 s on 16 vCPUs (Intel Xeon).", "melt, quench and vibrations of the glass with PET-MAD, 6 runs (102 atoms): 2,470 to 2,648 s each on 4 vCPUs (AMD EPYC).", "r²SCAN relaxation of the glass in our DFT code, 6 runs (102 atoms): 309 to 752 s each on 16 vCPUs (AMD EPYC, Intel Xeon).", "levels of the glass in our DFT code, once with HSE06 and twice with dielectric-dependent PBE0, 6 runs (102 atoms): 361 to 757 s each on 16 vCPUs (AMD EPYC, Intel Xeon).", "melt and quench of the insulator on the channel with PET-MAD, 10 runs (223 atoms): 582 to 1,349 s each on 16 vCPUs (AMD EPYC, Intel Xeon).", "r²SCAN relaxation of the stack in our DFT code, 10 runs (223 atoms): 328 to 590 s each on 16 vCPUs (AMD EPYC, Intel Xeon)."]}